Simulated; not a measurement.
{"formula": "Fe3SnC", "space_group": "Pm-3m", "property": "band gap", "method": {"name": "HSE06, without phonons or spin–orbit coupling", "program": "dft", "known_error": "In our tests HSE06 closed several narrow gaps, of up to 0.3 eV, and an optical one of 0.75 eV. A zero can also be false where the real crystal has a lower symmetry."}, "notes": ["The remaining notes are on the crystal's structure and ground state.", "r²SCAN puts the magnetic metals Cr, Fe and Co too low in energy beside many of their compounds, so one that has been made can seem unstable, most of all where that element is among its competing phases. r²SCAN puts grey tin, the reference for Sn, about 0.1 eV per atom too far below white tin, the metal (against the real difference in Mehl et al., arXiv:2010.07168). So a metal's formation energy can be about 0.1 eV too high for each Sn atom, as our fit to measured intermetallics also finds, with a wide scatter. That changes its energy above the hull only where elemental Sn is a competing phase.", "r²SCAN can give a metal moments that are too large, or that the real one lacks, and can choose the wrong order."], "caution": "The crystal's structure or ground state is in some doubt; see the notes after the results.", "values": {"band_gap_eV": 0.0}, "structure": {"cell": {"a": 3.929}, "sites": [["Fe", "3c", 0, 0.5, 0.5], ["Sn", "1a", 0, 0, 0], ["C", "1b", 0.5, 0.5, 0.5]], "relaxed_in": "r²SCAN", "starting_structure": "a calculated one from the Materials Project"}, "ground_state": {"method": "r²SCAN", "program": "dft", "energy_above_hull_meV_per_atom": 171, "band_gap_eV": 0.0, "band_gap_with_spin_orbit_eV": 0.0, "magnetic_order": "antiferromagnetic"}, "notes_on_the_results": {"notes": ["The remaining notes are on the crystal's structure and ground state.", "In its magnetic order, a distortion strains the crystal by up to 2.8%, which is averaged out in the structure that is given."]}, "run_times": {"this_property": ["HSE06 single point with band energies (10 atoms, 5×5×5 k-mesh, bands at 8 k-points, spin-polarised): 7.5 min on 16 vCPUs (Intel Xeon).", "HSE06 single point (10 atoms, 5×5×5 k-mesh, spin-polarised): 93 s on 16 vCPUs (AMD EPYC).", "Together these used 2.4 vCPU-hours."]}}